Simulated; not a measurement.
{"material": "amorphous Zr₇₀B₃₀", "nominal_atomic_percent": {"B": 30.0, "Zr": 70.0}, "how_its_cells_were_made": "The learned potential PET-MAD-S 1.6 cooled 6 melts of about 100 atoms (starting temperature 3700 to 3900 K) at 100 to 110 K/ps, with its pressure corrected to DFT's, to 45% of their starting temperature, and then to 300 K in a few ps. VASP, in r²SCAN at one k-point, without spin, then relaxed each glass's atoms and volume at 0 K. So fast a quench leaves more disorder than a real glass has, and the composition may really crystallise or unmix.", "cell": "Number 5 of 6. One cell's values scatter about the glass's.", "atoms_in_the_cell": {"B": 30, "Zr": 70}, "structure": {"method": "A learned potential's quench, relaxed in r²SCAN by VASP.", "cubic_cell_side_angstrom": 12.17, "positions_angstrom": {"B": [[9.9, 1.21, 11.08], [1.58, 7.4, 10.9], [7.43, 10.69, 9.16], [6.79, 8.94, 5.96], [3.45, 11.76, 5.42], [9.51, 8.99, 11.46], [11.09, 11.56, 1.66], [11.57, 2.97, 5.65], [7.5, 11.75, 1.53], [3.44, 10.1, 8.66], [3.69, 1.19, 10.03], [4.07, 7.39, 7.18], [1.5, 7.85, 3.47], [8.52, 6.16, 0.45], [11.63, 1.43, 4.89], [7.22, 2.82, 5.26], [1.3, 9.18, 11.52], [6.2, 8.87, 4.33], [0.72, 3.56, 11.42], [9.09, 7.72, 0.38], [7.89, 5.4, 8.88], [10.04, 6.42, 5.23], [3.62, 5.8, 6.52], [11.7, 10.92, 8.72], [0.16, 12.05, 5.22], [7.45, 7.06, 9.26], [0.37, 6.93, 2.5], [5.76, 5.56, 3.15], [3.11, 8.61, 7.97], [0.45, 2.87, 4.26]], "Zr": [[0.17, 5.5, 10.08], [10.21, 11.67, 3.93], [11.44, 6.93, 7.26], [5.15, 3.88, 4.71], [6.71, 5.53, 11.14], [10.17, 4.0, 0.08], [7.14, 7.48, 2.3], [11.56, 8.28, 4.48], [3.6, 8.66, 10.64], [2.61, 2.88, 3.11], [2.23, 7.67, 1.09], [4.96, 11.27, 10.54], [9.2, 1.68, 6.0], [5.5, 5.78, 8.38], [12.09, 1.04, 7.41], [2.8, 1.93, 0.05], [10.04, 6.42, 2.39], [12.06, 5.29, 4.46], [4.52, 9.78, 5.99], [2.62, 10.94, 0.7], [0.56, 4.42, 1.55], [1.78, 11.65, 9.96], [7.36, 1.76, 3.24], [9.4, 9.25, 9.04], [3.04, 5.85, 3.55], [3.9, 0.22, 7.86], [4.93, 6.82, 1.05], [7.64, 11.0, 6.79], [11.56, 7.6, 12.12], [8.19, 2.94, 10.37], [9.37, 1.0, 1.23], [1.71, 10.55, 4.16], [10.8, 10.37, 6.62], [4.74, 3.84, 1.49], [2.07, 1.46, 5.55], [10.33, 3.02, 3.35], [0.0, 1.35, 12.1], [5.89, 8.86, 8.39], [11.2, 10.78, 11.34], [0.17, 9.55, 1.87], [5.65, 10.01, 1.07], [9.24, 9.8, 1.61], [4.04, 3.34, 7.44], [1.95, 2.87, 9.35], [2.78, 5.16, 11.61], [9.55, 6.42, 10.24], [7.56, 4.3, 1.63], [4.12, 0.14, 3.17], [8.32, 6.97, 7.05], [8.12, 5.0, 4.6], [0.63, 0.78, 2.78], [0.65, 8.74, 9.17], [7.2, 3.57, 7.46], [2.07, 7.66, 5.9], [5.6, 6.86, 5.37], [4.95, 3.15, 10.42], [6.97, 11.01, 3.73], [8.73, 8.57, 4.6], [4.0, 8.85, 3.23], [5.53, 1.08, 5.68], [2.58, 6.26, 8.75], [9.58, 0.21, 8.83], [1.4, 4.43, 6.58], [5.93, 1.14, 0.51], [11.15, 2.78, 9.63], [10.12, 4.45, 7.07], [8.1, 11.41, 11.3], [1.63, 10.63, 6.97], [6.52, 0.85, 8.99], [7.12, 8.44, 11.23]]}}, "density": {"method": "The volume that VASP's r²SCAN gave after the learned potential's quench.", "known_error": "Against 31 measured amorphous metals it was 3% high on average, and its root-mean-square error in a change was 9%.", "g_per_cm3": 6.18}, "resistivity": {"method": "Calculated by the Kubo–Greenwood formula, in r²SCAN without spin, by our plane-wave PAW DFT code, at 500 eV on a shifted 3×3×3 mesh. The formula's delta function is broadened to a half-width of 0.1 eV at 1/e of its height. The conductivity is averaged over the axes. The structure is VASP's relaxed one, with no thermal motion, so the temperature enters only by the Fermi function. Spin–orbit coupling, localisation beyond the cell, and a real sample's impurities, voids and surfaces are left out.", "known_error": "It narrowly missed our bar on 93 measured amorphous metals with under 40% of Mn, Fe and Co. It was about 10% low on average, and the root-mean-square error of the logarithm was 26% (32% among films), against 53% for one constant. By a split made afterwards, the 71 that are based on transition metals give 21% against 28%, with 83% of clearly different pairs in the right order, where our bar is 85%. All ten that measure over 300 µΩ cm came out at 0.4 to 0.7 of that. Only one of the 93 held nitrogen, and none was a boride or phosphide of an early transition metal.", "at_300_k_microohm_cm": 189.0, "at_other_broadenings_microohm_cm": {"0.05 eV": 191.0, "0.2 eV": 186.0, "0.4 eV": 176.0}, "notes_on_the_results": {"cautions": ["Among the checked alloys that were calculated at 100 to 200 µΩ cm, one constant did as well as this method (22%), so a small difference from another such alloy may not be real."]}}, "density_of_states": {"method": "Our sums over the same levels, in r²SCAN without spin, by our plane-wave PAW DFT code, each broadened by exp(−x²/s²) with s = 0.15 eV, and counting both spins.", "known_error": "It wasn't checked against measurements. A measured Sommerfeld coefficient is larger than the bare one, by the electrons' coupling to vibrations and spins.", "at_the_fermi_level_per_ev_and_atom": 0.78}, "run_times": ["r²SCAN ground state and Kubo–Greenwood sums in our DFT code (100 atoms): 216 s on 16 vCPUs (AMD EPYC)."]}